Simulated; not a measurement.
{"formula": "GdTeBr", "space_group": "Pmmn", "property": "magnetic ordering temperature, exchange couplings and magnons", "method": {"name": "r²SCAN+rVV10 fit to collinear orders' energies, with a classical Monte Carlo", "program": "The DFT code and UppASD 6.0.2", "known_error": "Our tests had too few crystals with such spins to give its error."}, "notes": ["These values belong to the calculated collinear order, which may well not be the real one, and another order would have others.", "The couplings are from the energies of collinear orders, with the relaxed crystal held. 23 runs were made, in cells of up to 24 atoms. The k-meshes have 36 to 144 points.", "The model leaves out anisotropy, which can hold a collinear order against a small gain.", "The Curie–Weiss temperature is much rougher than an ordering temperature, and can have the wrong sign where couplings compete.", "A coupling's neighbours are the number of such pairs that an atom of its first site has, on average.", "With the same couplings, quantum spins S would have mean-field and Curie–Weiss temperatures (S + 1)/S times as large as these classical ones.", "The model leaves out the spins' dipolar energy, which matters where they order at a few kelvin.", "The values leave out spin–orbit coupling.", "The remaining notes are on the crystal's structure and ground state.", "The gap in r²SCAN+rVV10 is typically 20 to 30% too narrow, by our tests.", "With spin–orbit coupling a gap in r²SCAN+rVV10 is usually too narrow, so it needn't be nearer the real one than the gap without.", "r²SCAN+rVV10 can choose the wrong magnetic order, or give one to a crystal that really has none."], "caution": "Some of these results are doubtful; see the notes after them.", "values": {"neel_temperature_K": null, "mean_field_temperature_K": null, "curie_weiss_temperature_K": -20, "model_keeps_the_order": false, "magnon_bandwidth_meV": null, "mean_spins_with_what_they_induce_μB": {"Gd": 7.0}, "chief_couplings": [{"pair": "Gd–Gd", "distance_Å": 4.27, "neighbours": 2, "spins": "opposed", "J_meV": -0.33}, {"pair": "Gd–Gd", "distance_Å": 4.48, "neighbours": 4, "spins": "half opposed", "J_meV": -0.41}, {"pair": "Gd–Gd", "distance_Å": 6.12, "neighbours": 2, "spins": "opposed", "J_meV": -1.28}, {"pair": "Gd–Gd", "distance_Å": 6.78, "neighbours": 4, "spins": "half opposed", "J_meV": -0.01}, {"pair": "Gd–Gd", "distance_Å": 7.52, "neighbours": 4, "spins": "half opposed", "J_meV": -0.04}, {"pair": "Gd–Gd", "distance_Å": 8.14, "neighbours": 2, "spins": "parallel", "J_meV": -0.03}, {"pair": "Gd–Gd", "distance_Å": 8.54, "neighbours": 2, "spins": "parallel", "J_meV": -0.06}]}, "structure": {"origin_choice": 2, "cell": {"a": 4.27, "b": 6.119, "c": 8.14}, "sites": [["Gd", "2a", 0.25, 0.25, 0.1525], ["Te", "2b", 0.25, 0.75, 0.1252], ["Br", "2b", 0.25, 0.75, 0.6172]], "relaxed_in": "r²SCAN+rVV10", "starting_structure": "a calculated one, made by putting other elements into a structure from the Materials Project or the Crystallography Open Database and relaxing it with the learned potential PET-OMat"}, "ground_state": {"method": "r²SCAN+rVV10", "program": "dft", "energy_above_hull_meV_per_atom": 30, "magnetic_order": "antiferromagnetic"}, "notes_on_the_results": {"notes": ["They are fitted to E = −Σ J e·e over pairs of unit vectors, so a positive J favours parallel spins. There are 8 couplings, out to 8.5 Å, which take in those of longer bonds. Of the couplings, 1 is too small to tell from none, and taken as none. The fit misses the energies by 0.01 meV per spin, where those energies span 4.2 meV per spin.", "All of one atom's couplings add up to: Gd +3.03 meV. In such a sum each counts as positive where it favours this order. In the model, parallel spins lie 4.1 meV per spin above this order, with the structure held.", "Cooled in UppASD, the model ends in another collinear order, 0.06 meV per spin below this order. That gain is 3.8% of the cooled state's energy. In that state the Gd–Gd pairs at 6.78 Å that are opposed in this order have a mean cosine of +0.97, and the Gd–Gd pairs at 8.14 Å that are parallel in this order have a mean cosine of −1.00.", "In a classical Monte Carlo (UppASD) the cooled state orders at 5.0 K, against 12 K in mean field. Since that state isn't the collinear order that was calculated, neither of its temperatures is given as a value."]}, "run_times": {"this_property": ["r²SCAN+rVV10 single point, 23 runs (spin-polarised): from 22 s (6 atoms, 144 k-points) to 3.1 min (24 atoms, 36 k-points) on 4 vCPUs (Intel Xeon), summing to 30 min.", "UppASD, classical Heisenberg Monte Carlo temperature scan with the model's ground state (4 spins and 40 couplings per cell, supercells of some thousands of spins): 27 s on 16 vCPUs (AMD EPYC).", "Together these used 2.1 vCPU-hours."]}}